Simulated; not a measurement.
{"formula": "Tl2UI2Br4", "space_group": "C2/m", "property": "refractive index and optical absorption", "method": {"name": "r²SCAN+U by independent particles, moved to HSE06's gap, without excitons, local fields, phonons or spin–orbit coupling", "program": "dft", "known_error": "We have no test on magnets, and in our tests on 54 other crystals with direct gaps over 1.2 eV, it missed the refractive index measured below the gap by 3% on average."}, "notes": ["Spin–orbit coupling, which is left out, splits a partly filled f shell, and may change the gap and this spectrum markedly.", "The onsets share the error of HSE06's gap. We have no test on such magnets, and in our tests on four magnetic dioxides of actinides HSE06 missed the measured gap by 0.3 eV on average.", "Coordinates of k are in the reciprocal axes of the conventional cell.", "The remaining notes are on the crystal's structure and ground state.", "The ground state's moments on uranium are the spins alone, without the orbital moments that spin–orbit coupling brings. The real moments on uranium, and their order, may be quite different, or they may vanish.", "In our tests on UO₂, CeO₂ and CeF₃, the gap in r²SCAN+U was about 1 to 3 eV too narrow (against the measured gaps in Chen and Kaltsoyannis, J. Phys. Chem. C 126, 11426, 2022; Lukens et al., Chemical Science, 2023; and Itoh et al., Journal of Luminescence, 2009).", "With spin–orbit coupling a gap in r²SCAN+U is usually too narrow, so it needn't be nearer the real one than the gap without.", "r²SCAN+U can choose the wrong magnetic order, or give one to a crystal that really has none."], "caution": "The crystal's structure or ground state is in some doubt; see the notes after the results.", "values": {"refractive_index_at_long_wavelengths": 2.0, "electronic_permittivity": 4.0, "refractive_index_at_589_nm": 2.07, "refractive_index_at_589_nm_by_polarisation": {"along b": 2.06, "at 47° from a": 2.06, "at 14° from c": 2.09}, "birefringence_at_long_wavelengths": 0.03, "birefringence_at_589_nm": 0.034, "abbe_number": 18, "onset_of_direct_absorption_at_1_per_μm_eV": 3.2, "onset_above_band_gap_eV": 0.51, "onset_of_direct_absorption_at_10_per_μm_eV": 4.54, "direct_absorption_at_589_nm_per_μm": 0, "efficiency_of_an_ideal_solar_cell_0.5_μm_thick_by_direct_absorption_percent": 3.2}, "structure": {"cell": {"a": 14.138, "b": 7.657, "c": 7.828, "beta": 123.56}, "sites": [["Tl", "4i", 0.2453, 0, 0.7896], ["U", "2a", 0, 0, 0], ["I", "4i", 0.2513, 0, 0.3465], ["Br", "8j", 0.0483, 0.2517, 0.8045]], "relaxed_in": "r²SCAN+U (U = 1 eV on uranium)", "starting_structure": "a calculated one from the Alexandria database"}, "ground_state": {"method": "r²SCAN+U", "program": "dft", "energy_above_hull_meV_per_atom": 13, "magnetic_order": "ferromagnetic", "kind_of_order_is_decided_in_this_method": false}, "notes_on_the_results": {"notes": ["Every transition is moved up by 1.22 eV, which makes the least direct gap 2.79 eV, as in HSE06. The band gap in HSE06 is 2.69 eV, and without phonons nothing is absorbed between the two.", "The transition across r²SCAN+U's least direct gap, at a point near k = (0, 0.3, 0), is weak: its Kane energy 2|p|²/m is 0.01 eV, as a mean over polarisations. The first transition at that point whose mean Kane energy is 1 eV or more lies 2.22 eV higher.", "Direct absorption that is under 1 per μm, but can still matter in a thick piece, begins at the least direct gap of 2.79 eV.", "Some polarisation reaches 1 per μm at 3.19 eV, and at 3.62 eV all of them do, a spread of 0.44 eV. The first polarisation lies along b and the last along b, 0° apart.", "Up to 10 eV, the mean ε₂, smoothed by 0.1 eV, has peaks of 0.54 at 3.8 eV, 7.0 at 6.4 eV and 4.4 at 8.2 eV.", "Sunlight (AM1.5G) offers 4.1 mA/cm² above the band gap of 2.69 eV, of which a film 500 nm thick on a mirror, with no reflection at its front, absorbs 1.5 by direct transitions. With only the radiative loss of a perfect absorber with that gap, a film's efficiency would be 3.2%.", "In a magnet one shift for all transitions is crude, and those within an ion's own shell, which colour many such crystals, are missing. With Tl and uranium, spin–orbit coupling could lower the edge by anything from almost nothing to about 1.2 eV, and no value from this spectrum is corrected for that. If p, d or f levels of Tl, uranium and I form a band edge, spin–orbit coupling mixes them, which can brighten a weak or forbidden transition, though not one that parity forbids, and can shrink the spread between polarisations. r²SCAN+U misplaces the f levels of uranium, so the transitions from or to them are unreliable.", "The remaining notes are on the crystal's structure and ground state.", "The magnetic order is undecided, since the lowest states are too close to rank with confidence. The spins lie 7.7 Å or more apart and hardly couple, so they would be paramagnetic at all but the lowest temperatures."]}, "run_times": {"this_property": ["HSE06 single point with band energies, 2 runs (9 atoms, 3×3×3 k-mesh, bands at 8 k-points, spin-polarised): 5.0 to 13 min each on 16 vCPUs.", "PBEsol+U single point, 2 runs (9 atoms, 8 k-points, spin-polarised): 18 to 59 s each on 4 vCPUs (Intel Xeon).", "PBEsol+U search for the lowest filling of the orbitals (9 atoms, 8 k-points, spin-polarised, light settings): 2.2 min on 4 vCPUs (Intel Xeon).", "r²SCAN+U single point with independent-particle optics, 2 runs (9 atoms, 128 k-points, spin-polarised): 27 s (1 k-point for the optics, 32 empty bands) and 10 min (72 empty bands, k·p interpolation between the k-points) on 16 vCPUs.", "Together these used 8.0 vCPU-hours."]}}